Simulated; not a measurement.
{"formula": "La2Ir2Zn", "space_group": "C2/c", "property": "plasma frequency and Fermi velocity", "method": {"name": "r²SCAN", "program": "The DFT code and BoltzTraP2 26.3.1", "known_error": "In our tests on 28 metals, its plasma frequencies missed the measured ones by 13% in the median and were mostly too high, most of all in the magnets Fe and FeSn, at 1.7 and 2.6 times the measured."}, "notes": ["BoltzTraP2 interpolated the bands from 690 irreducible k-points. The sums over the Fermi surface are at 300 K, without spin–orbit coupling. The plasma frequency is Drude's, unscreened. All electrons are taken to have one mean free path λ, which isn't calculated. Correlations that make electrons heavier are left out."], "values": {"plasma_frequency_eV": 2.15, "rms_fermi_velocity_1e5_m_per_s": 3.24, "resistivity_times_mean_free_path_1e-16_ohm_m2": 37.1, "lowest_plasma_frequency_eV": 1.96, "highest_plasma_frequency_eV": 2.47, "resistivity_times_mean_free_path_along_best_axis_1e-16_ohm_m2": 29.0, "resistivity_times_mean_free_path_along_worst_axis_1e-16_ohm_m2": 44.3}, "structure": {"cell": {"a": 10.095, "b": 5.631, "c": 8.184, "beta": 107.34}, "sites": [["La", "8f", 0.1461, 0.1513, 0.1478], ["Ir", "8f", 0.1347, 0.3495, 0.5221], ["Zn", "4e", 0, 0.6202, 0.25]], "relaxed_in": "r²SCAN", "starting_structure": "a calculated one from the Open Quantum Materials Database"}, "ground_state": {"method": "r²SCAN", "program": "dft", "energy_above_hull_meV_per_atom": 0, "magnetic_order": "none"}, "notes_on_the_results": {"notes": ["The plasma frequency is 2.47 eV at 8° from the normal to the ab plane, 1.99 at 8° from a and 1.96 along b, with a root mean square of 2.15. On their own k-mesh, these sums have 0.38 states per eV and atom at the Fermi level.", "The resistivity times λ is 29.0 × 10⁻¹⁶ Ω m² at 8° from the normal to the ab plane, 42.0 along b and 44.3 at 8° from a, with a harmonic mean of 37.1."]}, "run_times": {"this_property": ["r²SCAN single point with band energies, 5 runs (10 atoms, 200 k-points): from 13 s (bands at 93 k-points) to 33 s (bands at 690 k-points) on 16 vCPUs (AMD EPYC), summing to 2.1 min.", "BoltzTraP2, band interpolation and Boltzmann transport, 3 runs (10 atoms, 5 bands): from 3 s (93 irreducible k-points) to 5 s (690 irreducible k-points) on 4 vCPUs (AMD EPYC), summing to 12 s.", "Together these used 34 vCPU-minutes."]}}